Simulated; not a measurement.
{"formula": "Sr2ZnSnN", "space_group": "P2_1/m", "property": "relaxed structure and formation energy", "method": {"name": "r²SCAN+rVV10", "program": "dft"}, "notes": ["A learned potential took the relaxation's first steps, and DFT finished it. No distortion of lower symmetry was looked for, except any that an order of spins or orbitals brings, so the crystal may be unstable against one.", "The values with spin–orbit coupling rest on a further run, with no atom moved. All the others leave it out.", "The hull is built from a list of measured and predicted phases of these elements, in the same method. Most of those were relaxed by a learned potential and then loosely by DFT, which in a few left the potential's cell as it was.", "The states at the Fermi level are averaged over about 0.1 eV.", "A label such as Sr1 counts that element's sites, in the structure's order.", "Our list of phases has no other structure of this formula, so none was compared."], "structure": {"cell": {"a": 7.39, "b": 3.879, "c": 9.308, "beta": 109.75}, "sites": [["Sr", "2e", 0.1868, 0.25, 0.3624], ["Sr", "2e", 0.1911, 0.25, 0.9717], ["Zn", "2e", 0.5579, 0.25, 0.7616], ["Sn", "2e", 0.6997, 0.25, 0.3046], ["N", "2e", 0.83, 0.25, 0.835]], "relaxed_in": "r²SCAN+rVV10", "before_relaxation": {"source": "a calculated one from the Alexandria database", "space_group": "P2_1/m", "cell": {"a": 7.525, "b": 3.883, "c": 9.459, "beta": 109.6}, "sites": [["Sr", "2e", 0.1844, 0.25, 0.3598], ["Sr", "2e", 0.1892, 0.25, 0.9721], ["Zn", "2e", 0.5597, 0.25, 0.7629], ["Sn", "2e", 0.7028, 0.25, 0.3059], ["N", "2e", 0.832, 0.25, 0.8357]]}}, "values": {"formation_energy_eV_per_atom": -0.707, "energy_above_hull_meV_per_atom": 30, "cohesive_energy_eV_per_atom": 3.47, "band_gap_eV": 0.0, "states_at_fermi_level_per_eV_per_atom": 0.41, "unenhanced_sommerfeld_coefficient_mJ_per_K2_per_mol_of_atoms": 0.98, "density_g_per_cm3": 4.94, "volume_Å3_per_atom": 25.11, "magnetic_order": "none", "formation_energy_with_spin_orbit_eV_per_atom": -0.709, "band_gap_with_spin_orbit_eV": 0.0, "states_at_fermi_level_with_spin_orbit_per_eV_per_atom": 0.42, "dimensions_of_bonding": 3, "is_polar": false, "nearest_neighbours_Å": {"Zn–N": 1.89, "Sr–N": 2.54, "Zn–Sn": 2.64}, "neighbours": {"Sr1": "2 N at 2.65 Å (94° apart), 2 Zn at 3.18 Å and 3 Sn (1 at 3.46 and 2 at 3.51 Å) [1 more Sn at 4.00 Å]", "Sr2": "3 N (1 at 2.54 and 2 at 2.69 Å), 2 Zn at 3.20 Å and 2 Sn at 3.53 Å [1 more Sn at 3.98 Å]", "Zn": "1 N at 1.89 Å, 2 Sn at 2.64 Å and 4 Sr (2 at 3.18 and 2 at 3.20 Å)", "Sn": "2 Zn at 2.64 Å (95° apart) and 5 Sr (1 at 3.46, 2 at 3.51 and 2 at 3.53 Å) [2 more Sr at 3.98 to 4.00 Å]", "N": "1 Zn at 1.89 Å and 5 Sr (1 at 2.54, 2 at 2.65 and 2 at 2.69 Å) [NZnSr₅ octahedron, angles 86 to 98°]"}, "shortest_distances_of_other_pairs_Å": {"Sr–Sr": 3.61, "Zn–Zn": 3.88, "Sn–Sn": 3.88}, "lowest_mixture_of_other_formulas": [{"formula": "Sr2ZnN2", "space_group": "I4/mmm", "share_of_atoms": 0.5, "formation_energy_eV_per_atom": -0.77, "structure_is_from": "the Materials Project"}, {"formula": "SrZnSn", "space_group": "P6_3/mmc", "share_of_atoms": 0.3, "formation_energy_eV_per_atom": -0.628, "structure_is_from": "the Materials Project"}, {"formula": "SrSn", "space_group": "Cmcm", "share_of_atoms": 0.2, "formation_energy_eV_per_atom": -0.819, "structure_is_from": "the Materials Project"}], "energy_above_that_mixture_meV_per_atom": 30}, "notes_on_the_results": {"notes": ["Through its 2 N, Sr1 shares an edge with 1 Sr, and corners with 6 Sr (Sr–N–Sr 94 to 174°). Through its 3 N, Sr2 shares edges with 3 Sr, and corners with 6 Sr (Sr–N–Sr 92 to 174°). That count leaves out Zn and Sn.", "The formation energy is relative to fcc Sr (ferromagnetic in r²SCAN+rVV10, unlike the real metal; the moments lower that metal by about 8 meV per Sr atom), hcp Zn, grey Sn and N₂ molecules.", "No moments survive from a start with parallel spins."], "on_the_method": {"known_error": "On compounds with a large volume per atom in our tests, it missed measured formation enthalpies by 0.06 eV per atom and volumes by 1.7% on average. Its competing phases and elements may have used any of our builds. Put on one zero, their energies agreed within 0.13 meV per atom in nine of ten, but about one magnetic run in fifty ended in another state."}}, "run_times": {"relaxation_and_ground_state": ["The learned potential PET-MAD, first guess at the structure, which DFT may not use (10 atoms): 11 s on 4 vCPUs (AMD EPYC).", "r²SCAN+rVV10 single point, 2 runs (10 atoms): 10 s (140 k-points, light settings) and 11 s (36 k-points, spin-polarised) on 4 vCPUs (AMD EPYC).", "r²SCAN+rVV10 single point, 2 runs (10 atoms): 11 s (140 k-points, spin-polarised, light settings) and 12 s (360 k-points) on 16 vCPUs (AMD EPYC).", "r²SCAN+rVV10 relaxation, 2 runs (10 atoms, 5 steps): 17 s (144 k-points) and 23 s (360 k-points) on 16 vCPUs (AMD EPYC).", "r²SCAN+rVV10 single point with band energies (10 atoms, 168 k-points, bands at 270 k-points): 12 s on 16 vCPUs (AMD EPYC).", "r²SCAN+rVV10 single point with density of states (10 atoms, 80 k-points, 640-point k-mesh for the density of states): 14 s on 16 vCPUs (Intel Xeon).", "r²SCAN+rVV10+SOC single point with density of states (10 atoms, 80 k-points, 640-point k-mesh for the density of states): 42 s on 16 vCPUs (AMD EPYC).", "Together these used 37 vCPU-minutes."]}}